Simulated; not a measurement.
{"formula": "Rb3La3PaS8", "space_group": "R-3m", "property": "band gap", "method": {"name": "HSE06, without phonons or spin–orbit coupling", "program": "dft", "known_error": "We have no test on such magnets, and in our tests on four magnetic dioxides of actinides HSE06 missed the measured gap by 0.3 eV on average."}, "notes": ["Spin–orbit coupling, which is left out, splits a partly filled f shell, and may change this gap markedly.", "The remaining notes are on the crystal's structure and ground state.", "Few compounds of Pa have been made, so a missing competing phase is likelier than usual.", "A partly filled 5f shell has several states in r²SCAN, and a calculation can end in one that is up to 0.1 eV per atom above the lowest, with another gap and another ranking of the magnetic orders.", "r²SCAN puts the filled 5f levels of protactinium too high and the empty ones too low, so the real gap may be much wider than r²SCAN's.", "r²SCAN+rVV10 can choose the wrong magnetic order, or give one to a crystal that really has none."], "caution": "The crystal's structure or ground state is in some doubt; see the notes after the results.", "values": {"band_gap_eV": 1.83, "gap_type": "direct", "valence_top_at": "Γ", "conduction_bottom_at": "Γ", "least_direct_gap_eV": 1.83, "band_gap_with_spin_orbit_eV": null}, "structure": {"cell": {"a": 8.488, "c": 23.026}, "sites": [["Rb", "9d", 0.5, 0, 0.5], ["La", "9e", 0.5, 0, 0], ["Pa", "3a", 0, 0, 0], ["S", "6c", 0, 0, 0.2669], ["S", "18h", 0.1585, 0.8415, 0.0638]], "relaxed_in": "r²SCAN+rVV10", "starting_structure": "a calculated one from the Alexandria database"}, "ground_state": {"method": "r²SCAN+rVV10", "program": "dft", "energy_above_hull_meV_per_atom": 28, "band_gap_eV": 0.57, "band_gap_with_spin_orbit_eV": 0.44, "magnetic_order": "ferromagnetic", "kind_of_order_is_decided_in_this_method": false}, "notes_on_the_results": {"notes": ["Both edges belong to the majority spin.", "HSE06 with spin–orbit coupling isn't set up here for magnets. The change that the coupling makes in r²SCAN+rVV10 would leave a gap of 1.70 eV, but what it does to this partly filled shell there needn't hold in HSE06.", "The remaining notes are on the crystal's structure and ground state.", "The ground state's moments on protactinium are the spins alone, without the orbital moments that spin–orbit coupling brings. The real moments on protactinium, and their order, may be quite different, or they may vanish.", "The magnetic order is undecided, since the lowest states are too close to rank with confidence. The spins lie 8.5 Å or more apart and hardly couple, so they would be paramagnetic at all but the lowest temperatures.", "The gap depends on the order: in r²SCAN+rVV10 and on the same k-points, another state, with opposed spins and no net moment, has a gap that is 0.05 eV wider."]}, "run_times": {"this_property": ["HSE06 single point with band energies, 2 runs (15 atoms, 16 k-points, bands at 2 k-points, spin-polarised): 1.8 to 2.9 min each on 16 vCPUs.", "PBEsol+U single point, 6 runs (15 atoms, 9 k-points, spin-polarised): 11 s to 5.1 min each on 4 vCPUs (Intel Xeon), summing to 15 min.", "PBEsol+U search for the lowest filling of the orbitals (15 atoms, 9 k-points, spin-polarised, light settings): 2.5 min on 4 vCPUs (Intel Xeon).", "Together these used 2.4 vCPU-hours."]}}